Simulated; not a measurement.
{"formula": "Ni2RhAl3", "space_group": "P4/mmm", "property": "Bader charges", "method": {"name": "r²SCAN, with Bader's analysis of the density", "program": "our DFT code", "known_error": "In our tests on over 100 crystals, our DFT code's and VASP's mean charges of an element differed by 0.01 e in the median, and by about 0.3 e at most, in perchlorates, where our DFT code's match a calculation with all the electrons."}, "notes": ["Sites are numbered by element in the order of the structure's list, and are given only where an element's atoms differ by 0.05 e or more.", "A Bader charge is not an oxidation state: in a salt it's usually smaller, and in an alloy it also counts how the atoms share the space.", "Our own script averages the atoms' charges, and gives any maximum of the density on a bond between two like atoms of a non-metal or metalloid to those atoms.", "Electrons between the atoms, as in an electride, count as an atom's unless the density has a maximum there."], "values": {"mean_charges_e": {"Ni": -1.8, "Rh": -2.19, "Al": 1.93}, "charges_of_unlike_sites_e": {"Al1": 1.82, "Al2": 1.99}, "mean_basin_volumes_Å3": {"Ni": 17.6, "Rh": 21.5, "Al": 5.6}}, "structure": {"cell": {"a": 2.905, "c": 8.724}, "sites": [["Ni", "2g", 0, 0, 0.3377], ["Rh", "1a", 0, 0, 0], ["Al", "1d", 0.5, 0.5, 0.5], ["Al", "2h", 0.5, 0.5, 0.1768]], "relaxed_in": "r²SCAN", "starting_structure": "a calculated one from the Alexandria database"}, "ground_state": {"method": "r²SCAN", "program": "our DFT code", "energy_above_hull_meV_per_atom": 16, "magnetic_order": "none"}, "run_times": {"this_property": ["Our DFT code, r²SCAN single point with Bader charges (6 atoms, 1,152 k-points): 17 s on 4 vCPUs (AMD EPYC)."]}}